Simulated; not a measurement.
{"formula": "ZrMoGe", "space_group": "Pnma", "property": "orbital make-up of the electronic states", "method": {"name": "r²SCAN, with Löwdin's projections of the states", "program": "our DFT code", "known_error": "In our tests on 61 crystals, our DFT code and VASP agreed within 0.05 eV on a centre and 1 point on a share nine times in ten, but another choice of orbitals often changes a share by 10 to 60% of itself, and typically moves a centre by 0.1 eV, or by 0.3 for an early metal's d and 0.7 for a metal's p."}, "notes": ["Our DFT code projects the states on free atoms' orbitals, made orthogonal by Löwdin's method, and our own script averages over energy, so counts and shares are approximate.", "A shell's centre is the mean energy of the middle 80% of its filled states, over all its element's atoms, and its marks are the means around their 10% and 90% points. Its count includes its share of the bonds, so a formally empty shell has one too.", "Energies are from the Fermi level, and states are counted down to −17 eV. A shell may have gaps between its marks, so its centre is a mean and needn't be a level. Weight in a distant band can pull a mark far out, and the centre too.", "Densities of states are of both spins, and are converged to about 5%, except beside narrow peaks and in dips. Those at the Fermi level are averaged over about 0.1 eV, so beside a steep edge they take in its tail.", "The rest of the states lies in shells that aren't named, such as most elements' outer s, or in no orbital, as between the atoms. Most metals' empty p shells aren't projected on, so their neighbours' counts and shares take in part of that weight."], "structure": {"cell": {"a": 7.028, "b": 3.574, "c": 8.343}, "sites": [["Zr", "4c", 0.0485, 0.25, 0.1676], ["Mo", "4c", 0.1277, 0.25, 0.5598], ["Ge", "4c", 0.2509, 0.25, 0.8615]], "relaxed_in": "r²SCAN", "starting_structure": "a calculated one from the Materials Project"}, "values": {"filled_shells": {"Zr 4d": {"electrons_per_atom": 3.1, "centre_eV": -2.43, "lower_mark_eV": -6.1, "upper_mark_eV": -0.8}, "Mo 4d": {"electrons_per_atom": 5.3, "centre_eV": -2.61, "lower_mark_eV": -5.1, "upper_mark_eV": -1.0}, "Ge 4s": {"electrons_per_atom": 1.3, "centre_eV": -9.67, "lower_mark_eV": -10.4, "upper_mark_eV": -7.1}, "Ge 4p": {"electrons_per_atom": 3.0, "centre_eV": -3.6, "lower_mark_eV": -5.3, "upper_mark_eV": -1.7}}, "states_at_the_fermi_level_per_eV_per_atom": 0.4, "mean_states_per_eV_per_atom_in_ranges_from_the_fermi_level": {"−1.5 to 0 eV": 0.47, "−0.3 to 0 eV": 0.4, "0 to 0.3 eV": 0.44, "0 to 1.5 eV": 0.79}, "shares_at_the_fermi_level_percent": {"Mo 4d": 48, "Zr 4d": 41, "Ge 4p": 6, "Ge 4s": 1, "the rest": 4}, "states_at_the_fermi_level_per_eV_per_atom_of_its_element": {"Zr 4d": 0.5, "Mo 4d": 0.58, "Ge 4s": 0.006, "Ge 4p": 0.076}}, "ground_state": {"method": "r²SCAN", "program": "our DFT code", "energy_above_hull_meV_per_atom": 0, "magnetic_order": "none"}, "notes_on_the_results": {"notes": ["Within 1.5 eV of the Fermi level the density of states, per eV and atom and averaged over about 0.1 eV, is highest (1.32) at the lower end of that range. Within 1.5 eV of the Fermi level it is lowest (0.19) at −0.50 eV."]}, "run_times": {"this_property": ["Our DFT code, r²SCAN single point with density of states (12 atoms, 250 k-points, 1,440-point k-mesh for the density of states): 40 s on 16 vCPUs (AMD EPYC)."]}}